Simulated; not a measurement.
{"formula": "CaMg4Zn2", "space_group": "Cmmm", "property": "optical response and colour of a metal", "method": {"name": "r²SCAN", "program": "dft", "known_error": "In our tests on 21 metals, its reflectance near 633 nm missed the measured one by 4 percentage points in the median, but by 19 to 28 in copper, TiN and AuAl₂, and in an earlier test by 38 in VN."}, "notes": ["The spectrum is that of independent particles, without local fields or spin–orbit coupling. The free electrons' damping isn't calculated, but taken as 0.1 eV. The transitions between bands are smeared by 0.1 eV, and their lifetimes, which would smooth peaks and dips, are left out.", "A reflectance is a flat surface's at normal incidence, and the colour is that of its mirror reflection in daylight. They and ε are means over polarisations. The film is free-standing and has that mean ε, and the sunlight is AM1.5G. The sphere is far smaller than the wavelength, and a value for a range is a mean over photon energy. The dip is the lowest clear local minimum from 390 to 750 nm, and its place is only rough.", "The lowest plasmon is taken as the first energy at which ε₁ rises through zero with an ε₂ under 2, or under 5 if that zero is sharp. The strongest peak of energy loss can lie far higher. Over 8 eV ε₁ often grazes zero, so the plasmon can be many eV wide, and another zero could have counted. Its energy hasn't been tested against measurement."], "structure": {"cell": {"a": 4.255, "b": 16.637, "c": 4.424}, "sites": [["Ca", "2a", 0, 0, 0], ["Mg", "4i", 0, 0.3226, 0], ["Mg", "4j", 0, 0.1796, 0.5], ["Zn", "4j", 0, 0.4264, 0.5]], "relaxed_in": "r²SCAN", "starting_structure": "a calculated one from the Alexandria database"}, "values": {"unscreened_plasma_energy_of_free_electrons_eV": 6.73, "least_unscreened_plasma_energy_over_polarisations_eV": 6.17, "polarisation_of_plasmon_and_onset": "along a", "lowest_plasmon_eV": 11.13, "interband_onset_eV": null, "reflectance_percent": {"450 nm": 77, "550 nm": 73, "633 nm": 75, "650 nm": 77}, "permittivity_at_633_nm": {"ε1": -16, "ε2": 12}, "dip_in_reflectance": {"wavelength_nm": 600, "reflectance_percent": 71}, "interband_ε2": {"0.5 eV": 77, "0.75 eV": 47, "1 eV": 30, "1.25 eV": 22, "1.5 eV": 15, "2 eV": 12, "3 eV": 5.7, "5 eV": 1.8}, "plasmonic_quality_−ε1/ε2_at_633_nm": 1.3, "colour_CIELAB": {"L*": 89, "a*": 0, "b*": -3, "C*": 3}, "sunlight_absorbed_by_an_opaque_piece_percent": 19, "daylight_through_a_10_nm_film_percent": 26, "width_of_hyperbolic_range_eV": 0.0, "absorption_of_a_small_sphere_in_water_um2_per_um3": {"400 to 700 nm": 13, "700 to 1350 nm": 2.5}, "mean_interband_ε2_from_800_to_2500_nm": 35}, "ground_state": {"method": "r²SCAN", "program": "dft", "energy_above_hull_meV_per_atom": 15, "magnetic_order": "none"}, "notes_on_the_results": {"notes": ["The free electrons' plasma energy is 6.73 eV (7.2 along a, 6.2 along b and 6.8 along c). The plasmon is given for light polarised along a, where the crystal conducts best. With the transitions between bands, the lowest plasmon lies at 11.13 eV, where that polarisation's ε₁ rises through zero and ε₂, with the free electrons' part, is 0.19.", "For light polarised along a, the ε₂ of the transitions between bands is already over 1 at 0.3 eV, the lowest energy that is looked at, so no onset is given. A clear window, in which it stays under 1 just above the plasmon, is looked for only where the plasmon lies under 5 eV.", "At 633 nm, depending on the polarisation, it reflects 71% along a, 76% along b and 78% along c, a contrast of 7 points.", "The absorption of a small sphere of it in water has no strong, clear peak between 0.5 and 5 eV, but rises to 282 μm² per μm³ by 5 eV. The sphere's plasmon needs ε₁ near −3.5 and a small ε₂."]}, "run_times": {"this_property": ["r²SCAN single point with independent-particle optics (7 atoms, 400 k-points, 100-point k-mesh for the optics, 89 bands, k·p interpolation between the k-points): 66 s on 4 vCPUs (AMD EPYC)."]}}